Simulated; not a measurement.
{"formula": "LaAgOS", "space_group": "P4/nmm", "property": "point defect", "of": {"defect": "S vacancy"}, "method": {"name": "DD-RSH-CAM supercell at one k-point, with the atoms held where r²SCAN left them after a search in PBEsol, and corrected for its size", "program": "VASP 6.6.1, with our DFT code for the band gap and the permittivities, and pydefect 0.10.1 for the correction", "known_error": "Seven anion vacancies' levels were 0.2 eV from measured ones on average."}, "notes": ["Charges from +2 to 0 were calculated, in a supercell of 64 atoms whose images lie 11.5 Å apart. There, at one mean-value k-point, away from Γ, VASP relaxed six defect structures with PBEsol, and then, with r²SCAN, the best at each charge that the defect held. A relaxation stops, often at its first step in the second functional, once it is predicted to gain under 4 meV more in the first or 8 meV in the second, and that gain is counted. One that runs out of steps may have up to 50 meV left. The size correction (after Kumagai and Oba) uses a static permittivity of 16 to 32 by axis.", "The remaining notes are on the crystal's structure and ground state.", "r²SCAN puts Cu's and Ag's filled d levels too high, so such a compound's gap is typically 0.6 to 1.1 eV too narrow, and can close."], "caution": "Some of these results are doubtful; see the notes after them.", "values": {"host_band_gap_eV": 2.81, "stable_charges": [2, 1, 0], "further_charges_may_be_stable": true, "transition_levels": [{"charges": "+2/+1", "above_valence_band_eV": 1.14, "below_conduction_band_eV": 1.68}, {"charges": "+1/0", "above_valence_band_eV": 1.19, "below_conduction_band_eV": 1.63}]}, "structure": {"origin_choice": 2, "cell": {"a": 4.069, "c": 9.1}, "sites": [["Ag", "2a", 0.75, 0.25, 0], ["La", "2c", 0.25, 0.25, 0.3646], ["O", "2b", 0.75, 0.25, 0.5], ["S", "2c", 0.25, 0.25, 0.8081]], "relaxed_in": "r²SCAN", "starting_structure": "a measured one from the Crystallography Open Database"}, "ground_state": {"method": "r²SCAN", "program": "our DFT code", "energy_above_hull_meV_per_atom": 0, "magnetic_order": "none"}, "notes_on_the_results": {"notes": ["The perfect crystal gains by a distortion that a defect or a carrier set off in another calculation, so it is probably unstable at 0 K, and these numbers are for the undistorted form.", "VASP then ran DD-RSH-CAM on three of the defect's structures and on the perfect cell, with the atoms held. Those are the states that were stable in r²SCAN or might become so, and the hybrid hasn't tested any other charge. The valence-band top is the perfect cell's highest level, moved by r²SCAN's step from its k-point to the true top, and the gap of 2.8 eV is DD-RSH-CAM's by our DFT code. DD-RSH-CAM's share of exact exchange falls from 100% at short range to 16% at long range, which is the inverse of the crystal's electronic permittivity, and is half way between at 0.4 Å.", "As the Fermi level rises through the gap, the defect's charge goes from +2 to +1, then 0. (+2/+1) lies 1.14 eV above the valence-band top and 1.68 eV below the conduction-band bottom. (+1/0) lies 1.19 eV above the valence-band top and 1.63 eV below the conduction-band bottom. No negative state was found to be stable in the gap.", "Counting from the valence-band top, the study from r²SCAN's energies, in HSE06's gap of 2.4 eV, has (+2/+1) at 0.84 eV; (+1/0) at 0.84 eV. That puts (+2/+1) 1.53 eV and (+1/0) 1.53 eV below HSE06's conduction-band bottom.", "At a charge of +2, its 4 nearest Ag (at first 2.68 Å away) move about 0.15 Å outwards. At a charge of +1, with one unpaired electron and 72% of the atoms' spin on four Ag and four S, its 4 nearest Ag (at first 2.68 Å away) move about 0.1 Å inwards. At a charge of 0, its 4 nearest Ag (at first 2.68 Å away) move about 0.2 Å inwards.", "No run was made at a negative charge, since the search stops where PBEsol shows no level of the defect's own for more electrons, so such a state isn't ruled out.", "The charge +1 is stable by only 0.03 eV, which is within this method's error, so it may not be stable at all. In our tests on nine oxides of Zn, Cd or main-group metals, DD-RSH-CAM's gap was always wider than the measured one, by 0.7 eV on average. So this gap may be too wide, and levels may lie nearer one edge or both than is given."]}, "run_times": {"this_property": ["Our DFT code, r²SCAN DFPT permittivity and Born charges with their ground state (8 atoms, 100 k-points, further k-points of its own for the field's response): 37 s on 4 vCPUs (AMD EPYC).", "Our DFT code, RPA@r²SCAN dielectric matrix at one q-point with its ground state (8 atoms, 4 k-points, 628 empty bands, 150 eV screening cutoff): 10 s on 16 vCPUs (AMD EPYC).", "Our DFT code, DD-RSH-CAM single point (8 atoms, 64 k-points): 25 s on 16 vCPUs (AMD EPYC).", "Our DFT code, r²SCAN single point (8 atoms, 64 k-points): 6 s on 4 vCPUs (AMD EPYC).", "Our DFT code, HSE06 single point (8 atoms, 64 k-points): 19 s on 16 vCPUs (AMD EPYC).", "Our DFT code, r²SCAN single point with band energies (8 atoms, 128 k-points, bands at 4 k-points): 9 s on 4 vCPUs (AMD EPYC).", "Our DFT code, r²SCAN DFPT Γ-point phonons, permittivity and Born charges with their ground state (8 atoms, 100 k-points, further k-points of its own for the field's response): 22 s on 16 vCPUs (AMD EPYC).", "pydefect, finite-size charge corrections, 8 runs: 2 to 3 s each on 4 vCPUs, summing to 19 s.", "Its runs, timed or not, include those on the perfect crystal, and the semilocal search for the defect's structures."]}}